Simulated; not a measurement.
{"formula": "Ba2Sr5", "space_group": "C2/c", "property": "Bader charges", "method": {"name": "r²SCAN, with Bader's analysis of the density", "program": "our DFT code", "known_error": "In our tests on over 100 crystals, our DFT code's and VASP's mean charges of an element differed by 0.01 e in the median, and by about 0.3 e at most, in perchlorates, where our DFT code's match a calculation with all the electrons."}, "notes": ["A Bader charge is not an oxidation state: in a salt it's usually smaller, and in an alloy it also counts how the atoms share the space.", "Our own script averages the atoms' charges, and gives any maximum of the density on a bond between two like atoms of a non-metal or metalloid to those atoms."], "caution": "Some of these results are doubtful; see the notes after them.", "values": {"mean_charges_e": null}, "structure": {"cell": {"a": 19.395, "b": 7.586, "c": 11.285, "beta": 93.78}, "sites": [["Ba", "8f", 0.0726, 0.1682, 0.1052], ["Sr", "4e", 0, 0.6631, 0.25], ["Sr", "8f", 0.1459, 0.3351, 0.4638], ["Sr", "8f", 0.2139, 0.1698, 0.8195]], "relaxed_in": "r²SCAN", "starting_structure": "a calculated one from the Alexandria database"}, "ground_state": {"method": "r²SCAN", "program": "our DFT code", "energy_above_hull_meV_per_atom": 0, "magnetic_order": "ferromagnetic", "kind_of_order_is_decided_in_this_method": false}, "notes_on_the_results": {"notes": ["A run for this analysis departs from the ground state's: a moment differs by 0.44 μB. So one of the two isn't converged, or they are in different states. For that reason its figures, which follow, don't count as the crystal's values.", "Bader charges, in e, as each element's mean: Ba +0.39.", "The density has maxima away from the nuclei, whose 0.92 electrons per formula unit belong to no atom.", "Some are so faint that a small change of the density could remove them. Sr has +0.03 e with them and about −0.13 without, so its charge is not settled.", "The atoms' regions have mean volumes, in Å³, of: Ba 53.5 and Sr 57.2. They leave out 5% of the cell, where the density is under 0.001 electrons per bohr³ or belongs to no atom.", "The remaining notes are on the crystal's structure and ground state.", "The magnetic order is undecided, since no order with opposed spins was tried. DFT often gives a metal weak moments that the real one lacks, so this one's may not be real."]}, "run_times": {"this_property": ["Our DFT code, r²SCAN single point with Bader charges, 2 runs (14 atoms, 120 k-points, spin-polarised): 7.2 to 12 min each on 16 vCPUs (AMD EPYC)."]}}